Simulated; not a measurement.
{"formula": "Na3VOS3", "space_group": "Pnma", "property": "Bader charges", "method": {"name": "r²SCAN, with Bader's analysis of the density", "program": "our DFT code", "known_error": "In our tests on over 100 crystals, our DFT code's and VASP's mean charges of an element differed by 0.01 e in the median, and by about 0.3 e at most, in perchlorates, where our DFT code's match a calculation with all the electrons."}, "notes": ["Sites are numbered by element in the order of the structure's list, and are given only where an element's atoms differ by 0.05 e or more.", "A Bader charge is not an oxidation state: in a salt it's usually smaller, and in an alloy it also counts how the atoms share the space.", "Our own script averages the atoms' charges, and gives any maximum of the density on a bond between two like atoms of a non-metal or metalloid to those atoms.", "The remaining notes are on the crystal's structure and ground state.", "In our tests on thirteen oxides of pentavalent V, the gap in r²SCAN was from 13% narrower than the measured one to 30% wider, and more often wider."], "values": {"mean_charges_e": {"Na": 0.88, "V": 1.81, "O": -1.07, "S": -1.12}, "charges_of_unlike_sites_e": {"S1": -1.15, "S2": -1.1}, "mean_basin_volumes_Å3": {"Na": 9.4, "V": 9.2, "O": 18.4, "S": 37.4}}, "structure": {"cell": {"a": 5.881, "b": 9.645, "c": 11.858}, "sites": [["Na", "4c", 0.2369, 0.25, 0.1314], ["Na", "8d", 0.2516, 0.0439, 0.8706], ["V", "4c", 0.1544, 0.25, 0.5467], ["O", "4c", 0.3731, 0.25, 0.9483], ["S", "4c", 0.25, 0.25, 0.3687], ["S", "8d", 0.2302, 0.5601, 0.1256]], "relaxed_in": "r²SCAN", "starting_structure": "a measured one from the Crystallography Open Database"}, "ground_state": {"method": "r²SCAN", "program": "our DFT code", "energy_above_hull_meV_per_atom": 0, "magnetic_order": "none"}, "run_times": {"this_property": ["Our DFT code, r²SCAN single point with Bader charges (32 atoms, 60 k-points): 18 s on 16 vCPUs (AMD EPYC)."]}}